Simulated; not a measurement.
{"material": "amorphous La₀.₆Ga₀.₄O₁.₅ on monolayer WS₂", "family": "amorphous insulators on monolayer channels", "design": {"channel": "WS2", "host": "La", "guest": "Ga", "share": 0.4, "nitrogen": 0}, "what": "one periodic stack of amorphous La₀.₆Ga₀.₄O₁.₅ and monolayer WS₂, with two interfaces", "formula": "Ga18La26W12H8O70S24", "method": "A stack is periodic, with one perfect trigonal prismatic sheet of 12 formula units between the two faces of a film of the insulator. The film was melted and quenched alone by the learned potential PET-MAD, with every mass set to 25 u, and four hydrogens on each face, which extra anions balance (two H₂O in an oxide). Restraints kept it within 21 Å, the anions apart, and each hydrogen on an anion near its face. That potential, with D3's dispersion, laid the sheet on the film and set the stack's height. Then r²SCAN+rVV10 relaxed its atoms for up to about eight steps at Γ, and r²SCAN at one other k-point lined up the sheet and the film's middle by the potentials at their atoms. The insulator's edges are medians over 6 cells of the glass alone, which PET-MAD quenched and r²SCAN relaxed. They are from PBE0 with 1/ε∞ of exact exchange, in one snapshot of PET-MAD's zero-point and 300 K vibrations. The sheet is cut from the 2H crystal, as r²SCAN+rVV10 relaxes that. Its edges are the free sheet's in HSE06, each moved as spin–orbit coupling moves r²SCAN's. The code is our DFT code, but for the crystal, the spin–orbit shifts and the glass's ε∞, which are VASP's.", "check_against_measurements": {"summary": "This method failed its check, against 20 barriers for holes by photoemission on MoS₂ and WS₂ of one or more layers. A change of insulator was 1.31 eV off (root mean square), where 0.5 was allowed and predicting no change gives 1.28. The values were 1.0 eV off, and the worst, one each of TiO₂ and ZnO, 2.5 eV. Three changes of channel on silica were 0.95 eV off, against 0.57. Six conduction edges by internal photoemission were from 0.4 eV too low to 1.4 eV too high. These figures are from before hydrogen was tethered to the anions in the melt. The channel's gap, which the barrier for electrons subtracts, is unchecked, as are the density, the permittivity and the bonds.", "properties": {}}, "caveats": ["The barriers rest on the dipoles of the film's faces, which the potential and the assumed amount of hydrogen set, and the standard errors leave that out. The potential feels no long-range field, and nothing keeps a film unpolarised. So a stack's barriers are for the film's middle, between faces whose own can differ by 2 eV. An insulator that is grown on a sheet may meet it quite differently, and its screening of the sheet's gap isn't included.", "A stack has a gap if r²SCAN gives it over 0.3 eV at its one k-point. The others are averaged in, and the mean is unsound if they are the majority.", "By our own rule, a cell is partly crystallised if its cations' strongest Bragg peak is over half a perfect crystal's. Glassy ones have 0.15 to 0.4 of it, and some lie between.", "The hybrid's gaps of these glasses can miss those of real films by about 2 eV either way. Silica's is 9.9 eV against a measured 8.9 (Afanas'ev and Stesmans, 2000).", "The quick quench leaves defects in some films, such as molecules of water, or silicon with under four anions."], "this_stack": {"electron_barrier_ev": 2.244, "hole_barrier_ev": 1.025, "r2scan_gap_at_one_k_point_ev": 1.859}, "mean_of_all_stacks": {"electron_barrier_ev": 2.59, "hole_barrier_ev": 0.679, "percent_with_a_gap": 100.0}, "partly_crystallised": false, "strongest_bragg_peak_of_the_cations": 0.203, "closest_pair_across_without_hydrogen": {"atoms": "S–O", "angstrom": 2.72}, "hydrogens_on_no_anion": 0, "oxygens_with_two_or_more_hydrogens": 0, "quench_ps": 15.6, "structure_from_learned_potential": {"lattice_angstrom": [[10.97, 0.0, 0.0], [-5.485, 9.5, 0.0], [0.0, 0.0, 24.717]], "sites_fractional": [["W", 0.1453, 0.6669, 0.0731], ["S", 0.8103, 0.3317, 0.0092], ["S", 0.8092, 0.3328, 0.136], ["W", 0.3099, 0.9999, 0.0732], ["S", 0.9789, 0.6674, 0.0104], ["S", 0.974, 0.6666, 0.1332], ["W", 0.1429, 0.1655, 0.0727], ["S", 0.8078, 0.8335, 0.0092], ["S", 0.8091, 0.834, 0.1325], ["W", 0.309, 0.4983, 0.074], ["S", 0.9774, 0.1678, 0.0089], ["S", 0.9768, 0.166, 0.1363], ["W", 0.4761, 0.8328, 0.074], ["S", 0.144, 0.5001, 0.0101], ["S", 0.142, 0.4994, 0.1368], ["W", 0.4771, 0.3328, 0.0728], ["S", 0.1453, 0.0009, 0.0086], ["S", 0.1418, 0.9985, 0.1364], ["W", 0.6415, 0.6641, 0.0724], ["S", 0.31, 0.3332, 0.0099], ["S", 0.31, 0.3314, 0.1363], ["W", 0.811, 0.0027, 0.0724], ["S", 0.4733, 0.6649, 0.0115], ["S", 0.4772, 0.6662, 0.1371], ["W", 0.6427, 0.1667, 0.0727], ["S", 0.3114, 0.8333, 0.0103], ["S", 0.3098, 0.8334, 0.1371], ["W", 0.8077, 0.4976, 0.0722], ["S", 0.4763, 0.1657, 0.0095], ["S", 0.4773, 0.1671, 0.1362], ["W", 0.9782, 0.836, 0.0713], ["S", 0.6425, 0.4991, 0.0086], ["S", 0.6443, 0.5003, 0.1361], ["W", 0.9766, 0.3324, 0.0731], ["S", 0.6422, 0.9988, 0.0104], ["S", 0.6441, 0.0012, 0.1363], ["La", 0.2314, 0.2684, 0.7623], ["O", 0.9005, 0.3597, 0.633], ["O", 0.6878, 0.357, 0.7276], ["O", 0.7969, 0.5807, 0.6184], ["O", 0.887, 0.9106, 0.6021], ["Ga", 0.7265, 0.4774, 0.4458], ["Ga", 0.3004, 0.3042, 0.6278], ["Ga", 0.9313, 0.2452, 0.7872], ["O", 0.6835, 0.6136, 0.7434], ["O", 0.8341, 0.5985, 0.502], ["Ga", 0.3664, 0.9122, 0.8741], ["O", 0.6941, 0.8418, 0.8016], ["La", 0.9618, 0.5357, 0.5606], ["O", 0.5816, 0.3425, 0.5629], ["O", 0.9844, 0.1514, 0.5368], ["Ga", 0.0532, 0.0423, 0.5689], ["O", 0.0337, 0.4417, 0.8736], ["La", 0.7253, 0.9786, 0.8821], ["O", 0.0419, 0.0799, 0.2939], ["O", 0.462, 0.3479, 0.7905], ["Ga", 0.5023, 0.7589, 0.7864], ["O", 0.4824, 0.8537, 0.4897], ["La", 0.6093, 0.5752, 0.8375], ["O", 0.2029, 0.9936, 0.3929], ["O", 0.1551, 0.711, 0.7213], ["La", 0.1835, 0.6166, 0.8055], ["O", 0.6767, 0.343, 0.3068], ["O", 0.9522, 0.8142, 0.6957], ["O", 0.9708, 0.3952, 0.4824], ["Ga", 0.5157, 0.9432, 0.6861], ["O", 0.1515, 0.7471, 0.4623], ["O", 0.9333, 0.801, 0.3436], ["O", 0.2356, 0.2665, 0.4473], ["O", 0.4751, 0.8307, 0.2844], ["La", 0.9698, 0.7945, 0.4347], ["La", 0.4489, 0.5338, 0.3828], ["Ga", 0.8153, 0.2895, 0.3109], ["O", 0.1879, 0.3629, 0.6685], ["La", 0.1321, 0.2398, 0.3573], ["O", 0.7635, 0.847, 0.4876], ["O", 0.0007, 0.4113, 0.7459], ["O", 0.153, 0.0337, 0.7606], ["O", 0.4398, 0.3312, 0.6747], ["O", 0.2031, 0.5996, 0.5676], ["La", 0.2143, 0.6211, 0.2666], ["O", 0.4106, 0.0782, 0.2688], ["O", 0.0852, 0.2672, 0.8255], ["O", 0.2363, 0.484, 0.3289], ["O", 0.9457, 0.1517, 0.7227], ["O", 0.9686, 0.0255, 0.8801], ["O", 0.3756, 0.0759, 0.4849], ["O", 0.9472, 0.03, 0.4029], ["La", 0.3603, 0.8913, 0.4085], ["O", 0.5777, 0.5073, 0.4516], ["Ga", 0.819, 0.253, 0.4445], ["Ga", 0.5404, 0.0248, 0.2902], ["O", 0.6775, 0.4096, 0.8637], ["O", 0.3806, 0.2967, 0.3419], ["O", 0.6952, 0.0392, 0.6577], ["O", 0.327, 0.0502, 0.85], ["La", 0.8071, 0.9164, 0.3176], ["La", 0.8361, 0.5926, 0.2946], ["O", 0.5715, 0.7316, 0.5982], ["O", 0.3762, 0.8519, 0.6338], ["O", 0.5542, 0.7287, 0.8916], ["Ga", 0.5659, 0.4289, 0.728], ["O", 0.7576, 0.0736, 0.4677], ["La", 0.2149, 0.9279, 0.691], ["La", 0.0829, 0.9058, 0.8432], ["La", 0.191, 0.405, 0.5111], ["O", 0.0872, 0.7945, 0.5945], ["La", 0.6221, 0.5731, 0.5502], ["Ga", 0.9212, 0.7689, 0.6232], ["O", 0.5813, 0.8111, 0.3817], ["O", 0.8709, 0.8069, 0.2467], ["O", 0.0788, 0.9903, 0.4993], ["O", 0.9656, 0.6451, 0.8126], ["La", 0.1519, 0.9493, 0.2953], ["La", 0.5595, 0.1932, 0.8152], ["O", 0.3841, 0.5676, 0.7921], ["O", 0.8401, 0.7229, 0.8905], ["O", 0.5634, 0.0849, 0.5647], ["O", 0.3657, 0.443, 0.5771], ["La", 0.9014, 0.58, 0.726], ["La", 0.6366, 0.2478, 0.6429], ["La", 0.3555, 0.6253, 0.6408], ["O", 0.0849, 0.7385, 0.2457], ["La", 0.6899, 0.9621, 0.5691], ["Ga", 0.2397, 0.1051, 0.4539], ["O", 0.6736, 0.2891, 0.4586], ["La", 0.7915, 0.898, 0.7133], ["La", 0.3005, 0.8539, 0.5454], ["La", 0.0821, 0.5404, 0.3971], ["O", 0.4049, 0.8446, 0.8079], ["O", 0.8592, 0.5499, 0.3923], ["O", 0.2043, 0.7441, 0.3414], ["O", 0.5252, 0.791, 0.7119], ["O", 0.2772, 0.5452, 0.4385], ["O", 0.1859, 0.7664, 0.8828], ["O", 0.5458, 0.0227, 0.8967], ["Ga", 0.9172, 0.0396, 0.474], ["La", 0.895, 0.5316, 0.8959], ["Ga", 0.9981, 0.315, 0.6809], ["O", 0.6262, 0.6327, 0.3081], ["O", 0.2059, 0.1159, 0.6131], ["O", 0.9007, 0.2831, 0.3769], ["Ga", 0.4893, 0.2229, 0.324], ["O", 0.7333, 0.1075, 0.2836], ["Ga", 0.5457, 0.2014, 0.5159], ["O", 0.5219, 0.0863, 0.361], ["O", 0.4711, 0.0702, 0.7122], ["O", 0.7616, 0.155, 0.8178], ["Ga", 0.6316, 0.8752, 0.4495], ["O", 0.9677, 0.4605, 0.2891], ["H", 0.8555, 0.8221, 0.2096], ["H", 0.5037, 0.8095, 0.3194], ["H", 0.0526, 0.7398, 0.2094], ["H", 0.5857, 0.6178, 0.2724], ["H", 0.0629, 0.3707, 0.8675], ["H", 0.8229, 0.7615, 0.9227], ["H", 0.0235, 0.1235, 0.8668], ["H", 0.4848, 0.6936, 0.9199]]}, "structure_after_r2scan": {"lattice_angstrom": [[10.97, 0.0, 0.0], [-5.485, 9.5, 0.0], [0.0, 0.0, 24.717]], "sites_fractional": [["W", 0.1267, 0.7359, 0.0735], ["S", 0.7887, 0.398, 0.0121], ["S", 0.7914, 0.4029, 0.1386], ["W", 0.2911, 0.0681, 0.0745], ["S", 0.9594, 0.7346, 0.0102], ["S", 0.9577, 0.7359, 0.1347], ["W", 0.1241, 0.2344, 0.0741], ["S", 0.7888, 0.9024, 0.0106], ["S", 0.7912, 0.902, 0.137], ["W", 0.2911, 0.5678, 0.0739], ["S", 0.957, 0.2346, 0.0108], ["S", 0.9587, 0.2352, 0.1386], ["W", 0.4586, 0.9028, 0.0751], ["S", 0.1239, 0.5672, 0.0105], ["S", 0.1251, 0.5688, 0.1372], ["W", 0.4575, 0.401, 0.0742], ["S", 0.1261, 0.0696, 0.01], ["S", 0.1231, 0.0671, 0.1376], ["W", 0.6235, 0.7339, 0.0742], ["S", 0.2909, 0.401, 0.0103], ["S", 0.2906, 0.401, 0.1377], ["W", 0.7906, 0.0697, 0.0753], ["S", 0.4574, 0.7365, 0.0112], ["S", 0.4573, 0.734, 0.1381], ["W", 0.623, 0.2337, 0.076], ["S", 0.2939, 0.9032, 0.0105], ["S", 0.2909, 0.9015, 0.1381], ["W", 0.7894, 0.5674, 0.0738], ["S", 0.4582, 0.2341, 0.011], ["S", 0.4558, 0.2346, 0.1387], ["W", 0.9582, 0.9032, 0.0728], ["S", 0.6232, 0.5675, 0.0103], ["S", 0.6236, 0.5674, 0.1376], ["W", 0.9576, 0.4007, 0.0748], ["S", 0.6247, 0.0702, 0.0123], ["S", 0.624, 0.0681, 0.1398], ["La", 0.2404, 0.2614, 0.7627], ["O", 0.9106, 0.351, 0.6358], ["O", 0.6959, 0.3406, 0.7276], ["O", 0.8051, 0.5636, 0.6186], ["O", 0.8926, 0.8922, 0.6019], ["Ga", 0.73, 0.455, 0.4455], ["Ga", 0.3053, 0.285, 0.6277], ["Ga", 0.9374, 0.2258, 0.789], ["O", 0.6914, 0.5973, 0.7406], ["O", 0.8395, 0.5787, 0.5007], ["Ga", 0.3735, 0.8932, 0.8768], ["O", 0.7007, 0.8191, 0.7996], ["La", 0.969, 0.5192, 0.5596], ["O", 0.5922, 0.3243, 0.5625], ["O", 0.9895, 0.1319, 0.5354], ["Ga", 0.058, 0.0233, 0.568], ["O", 0.0481, 0.4312, 0.8759], ["La", 0.7219, 0.9486, 0.8786], ["O", 0.0412, 0.0437, 0.2891], ["O", 0.4719, 0.3324, 0.7896], ["Ga", 0.5099, 0.7371, 0.7828], ["O", 0.4909, 0.8338, 0.4895], ["La", 0.6235, 0.5584, 0.836], ["O", 0.207, 0.9684, 0.3941], ["O", 0.1686, 0.7003, 0.723], ["La", 0.1939, 0.6046, 0.8047], ["O", 0.6818, 0.3176, 0.3058], ["O", 0.963, 0.7987, 0.695], ["O", 0.9751, 0.3739, 0.4826], ["Ga", 0.5246, 0.9262, 0.6839], ["O", 0.1542, 0.7236, 0.4625], ["O", 0.9409, 0.78, 0.3402], ["O", 0.2382, 0.246, 0.4426], ["O", 0.4759, 0.8042, 0.283], ["La", 0.9743, 0.773, 0.4337], ["La", 0.4459, 0.5021, 0.3836], ["Ga", 0.82, 0.2645, 0.3114], ["O", 0.1945, 0.3455, 0.6687], ["La", 0.1288, 0.211, 0.3525], ["O", 0.7706, 0.825, 0.4866], ["O", 0.0112, 0.3949, 0.7483], ["O", 0.1668, 0.025, 0.7606], ["O", 0.4456, 0.3127, 0.6739], ["O", 0.2087, 0.5796, 0.5668], ["La", 0.2124, 0.5962, 0.2679], ["O", 0.424, 0.0576, 0.262], ["O", 0.0891, 0.2442, 0.8275], ["O", 0.2365, 0.4584, 0.328], ["O", 0.9509, 0.1347, 0.7238], ["O", 0.9699, 0.005, 0.8861], ["O", 0.3808, 0.0572, 0.4847], ["O", 0.9489, 0.0039, 0.4006], ["La", 0.3675, 0.8662, 0.4099], ["O", 0.5792, 0.4816, 0.4518], ["Ga", 0.8242, 0.2311, 0.4448], ["Ga", 0.5454, 0.9989, 0.2884], ["O", 0.6981, 0.3984, 0.8626], ["O", 0.3718, 0.2579, 0.3365], ["O", 0.7053, 0.0232, 0.6564], ["O", 0.3419, 0.0342, 0.8516], ["La", 0.8052, 0.8857, 0.3166], ["La", 0.8397, 0.5673, 0.2954], ["O", 0.5775, 0.7122, 0.5974], ["O", 0.3841, 0.8356, 0.6325], ["O", 0.5687, 0.694, 0.8997], ["Ga", 0.5737, 0.4124, 0.7261], ["O", 0.7634, 0.0511, 0.4664], ["La", 0.2259, 0.917, 0.6901], ["La", 0.0937, 0.8973, 0.841], ["La", 0.1966, 0.3839, 0.5105], ["O", 0.0949, 0.7776, 0.5937], ["La", 0.6294, 0.5536, 0.5503], ["Ga", 0.9296, 0.7522, 0.6225], ["O", 0.5828, 0.7886, 0.3808], ["O", 0.7956, 0.7376, 0.2392], ["O", 0.0834, 0.9725, 0.4979], ["O", 0.9752, 0.6384, 0.8114], ["La", 0.1704, 0.9299, 0.3004], ["La", 0.5693, 0.1805, 0.8121], ["O", 0.3874, 0.5482, 0.7914], ["O", 0.8471, 0.7137, 0.8894], ["O", 0.5704, 0.0665, 0.5642], ["O", 0.3705, 0.4218, 0.5761], ["La", 0.911, 0.5634, 0.724], ["La", 0.6492, 0.2315, 0.6421], ["La", 0.3609, 0.6064, 0.639], ["O", 0.079, 0.7187, 0.2442], ["La", 0.6948, 0.9419, 0.5672], ["Ga", 0.2458, 0.0866, 0.4529], ["O", 0.6782, 0.2669, 0.4574], ["La", 0.8011, 0.8818, 0.7102], ["La", 0.3068, 0.8356, 0.545], ["La", 0.0857, 0.5174, 0.3981], ["O", 0.4251, 0.8274, 0.8133], ["O", 0.8624, 0.5275, 0.3917], ["O", 0.207, 0.7236, 0.3406], ["O", 0.5316, 0.7727, 0.7099], ["O", 0.2831, 0.5285, 0.4385], ["O", 0.1895, 0.7503, 0.8842], ["O", 0.5439, 0.9807, 0.9089], ["Ga", 0.9237, 0.0181, 0.4724], ["La", 0.9172, 0.5331, 0.8948], ["Ga", 0.0053, 0.2989, 0.6824], ["O", 0.6291, 0.5967, 0.3152], ["O", 0.2096, 0.0968, 0.6128], ["O", 0.9058, 0.2604, 0.377], ["Ga", 0.4931, 0.1986, 0.3194], ["O", 0.7395, 0.0817, 0.2845], ["Ga", 0.5515, 0.1819, 0.5155], ["O", 0.5162, 0.0577, 0.3577], ["O", 0.4817, 0.0533, 0.7119], ["O", 0.765, 0.1355, 0.8188], ["Ga", 0.6383, 0.8521, 0.4484], ["O", 0.9715, 0.4344, 0.2879], ["H", 0.8589, 0.7941, 0.2107], ["H", 0.5029, 0.7826, 0.3184], ["H", 0.0511, 0.7282, 0.2081], ["H", 0.6224, 0.6121, 0.2767], ["H", 0.0729, 0.3578, 0.8682], ["H", 0.8319, 0.7611, 0.919], ["H", 0.0237, 0.103, 0.8731], ["H", 0.4738, 0.6652, 0.9102]]}, "definitions": "The barrier for holes is the channel's valence edge less the insulator's, and that for electrons is the insulator's conduction edge less the channel's. By our own rule, the glass's valence edge passes over one filled level for every 20 anions, which in oxides usually puts it 0.2 to 0.7 eV under the highest, and with nitrogen can put it further. Its conduction edge passes over up to as many empty levels that are spread over fewer than ten atoms.", "run_times": ["r²SCAN and HSE06 on the channel in our DFT code, 2 runs (3 to 12 atoms): 22 to 28 s each on 16 vCPUs (AMD EPYC, Intel Xeon).", "melt, quench and vibrations of the glass with PET-MAD, 6 runs (100 atoms): 925 to 2,149 s each on 4 vCPUs (AMD EPYC, Intel Xeon).", "r²SCAN relaxation of the glass in our DFT code, 6 runs (100 atoms): 144 to 600 s each on 16 vCPUs (AMD EPYC).", "levels of the glass in our DFT code, once with HSE06 and twice with dielectric-dependent PBE0, 6 runs (100 atoms): 343 to 1,923 s each on 16 vCPUs (AMD EPYC, Intel Xeon).", "melt and quench of the film with PET-MAD, 16 runs (122 atoms): 1,922 to 2,741 s each on 4 vCPUs (AMD EPYC).", "relaxation of the sheet on the film with PET-MAD and D3, 16 runs (158 atoms): 393 to 560 s each on 4 vCPUs (AMD EPYC).", "r²SCAN+rVV10 relaxation of the stack in our DFT code, 16 runs (158 atoms): 78 to 249 s each on 16 vCPUs (AMD EPYC, Intel Xeon)."]}